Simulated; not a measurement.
{"series": "W((CH3)3CN)2*, on the clean faces of conductors", "what_changes": "the face", "about": "These values are gathered from the members' own records, and the series may have further members that aren't given here. A pair of members is compared in the methods that have both. The methods disagree on it if two put it in opposite orders, each by more than any stated margin, and it's otherwise too close to tell if one is within that margin. Signs are counted likewise. A percentage is null where the mean size is within the margin. Agreement between methods doesn't show that they're right.", "quantities": [{"quantity": "the energy of W(solid) + 8 CH4(g) + 2 NH3(g) → W((CH3)3CN)2* + 10 H2(g), in eV", "methods_and_checks": ["Plane-wave PAW DFT. rev-vdW-DF2 made the structures and vibrations, from starts that learned potentials proposed, and r²SCAN+rVV10, optB88-vdW and RPBE are single points on those structures. optB88-vdW is close kin to rev-vdW-DF2, so their agreement shows little, and RPBE has no dispersion, so it binds large fragments too weakly. A star marks what is adsorbed. Each fragment is alone in its cell on a clean face, where a film that grows is crowded and rough. Energies are electronic, with no zero-point energy unless they say so. Against 9 binding energies of H, O and small molecules on Ru, Rh and Ir, derived from measurements, the mean absolute error was 0.33 eV (29% of the mean size) in rev-vdW-DF2, 0.49 (43%) in r²SCAN+rVV10, 0.33 (29%) in optB88-vdW and 0.29 (25%) in RPBE. In rev-vdW-DF2, all of them were too strong. RPBE's error is mostly that of NH₃ and two alkanes, which it binds too weakly or not at all. In rev-vdW-DF2, 7 differences between them of over 0.2 eV (0.61 on average) were 25% off, and 100% had the right sign. So rev-vdW-DF2 missed our pass mark (0.2 eV and 25%, with differences under 50% off and 85% right in sign). Trends between faces are barely tested. No measured case had a halogen, a precursor or a large ligand, or was on Mo or a compound. In all 26 whole reactions that were checked against tabulated enthalpies (of metal halides, carbonyls and RuO₄), all four methods put the way from the gaseous precursor to the film too far uphill, by a mean 1.6 to 1.9 eV a molecule (47% to 57% of the mean size). Their spread doesn't show this error, and how it's shared among the steps is unknown."], "members": [{"member": "W(110)", "rev-vdW-DF2": 3.14, "r²SCAN+rVV10": 3.75, "optB88-vdW": 2.84, "RPBE": 6.5}, {"member": "tetragonal WSi₂(112)", "rev-vdW-DF2": 4.09, "r²SCAN+rVV10": 4.73, "optB88-vdW": 3.74, "RPBE": 7.16}], "agreement": {"margin": 0.05, "all methods but RPBE": {"on_each_member's_sign": {"agree": 2, "disagree": 0}, "on_each_pair's_order": {"agree": 1, "disagree": 0}}, "all methods": {"on_each_member's_sign": {"agree": 2, "disagree": 0}, "on_each_pair's_order": {"agree": 1, "disagree": 0}}, "r²SCAN+rVV10 against rev-vdW-DF2": {"on_each_member's_sign": {"agree": 2, "disagree": 0}, "on_each_pair's_order": {"agree": 1, "disagree": 0}, "mean_difference": 0.625, "mean_absolute_difference_as_percent_of_the_mean_size": 17.3, "mean_absolute_difference_in_changes_between_members_as_percent_of_their_mean_size": 3.2}, "optB88-vdW against rev-vdW-DF2": {"on_each_member's_sign": {"agree": 2, "disagree": 0}, "on_each_pair's_order": {"agree": 1, "disagree": 0}, "mean_difference": -0.325, "mean_absolute_difference_as_percent_of_the_mean_size": 9.0, "mean_absolute_difference_in_changes_between_members_as_percent_of_their_mean_size": 5.3}, "RPBE against rev-vdW-DF2": {"on_each_member's_sign": {"agree": 2, "disagree": 0}, "on_each_pair's_order": {"agree": 1, "disagree": 0}, "mean_difference": 3.21, "mean_absolute_difference_as_percent_of_the_mean_size": 88.9, "mean_absolute_difference_in_changes_between_members_as_percent_of_their_mean_size": 30.5}}}]}